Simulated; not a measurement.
{"property": "adsorption energy", "adsorbate": "HF", "adsorbate_name": "hydrogen fluoride", "adsorbate_formula": "HF", "surface": "amorphous SiO₂ with 4.1 OH per nm²", "series": ["Adsorption of the hydrides of C, N, O and F on amorphous SiO₂ with 4.1 OH per nm², changing the element", "Adsorption of the hydrogen halides on amorphous SiO₂ with 4.1 OH per nm², changing the halogen", "Adsorption of fluorinating gases on amorphous SiO₂ with 4.1 OH per nm², changing the gas", "Adsorption of HF on hydroxylated amorphous oxides, changing the oxide", "Adsorption of HF on hydroxylated SiO₂, changing its form and face", "Adsorption of HF on the metals, nitrides and oxides that meet in selective deposition, changing the surface", "Adsorption of HF on amorphous SiO₂, changing how the surface is ended"], "definition": "The energy of the slab with one adsorbate, less those of the relaxed clean slab and the free adsorbate, so that a negative one means binding. It has no zero-point, thermal or spin–orbit term.", "method": "Plane-wave PAW DFT, with a dipole correction and Gaussian smearing of 0.01 eV, extrapolated to none. r²SCAN+rVV10 relaxed the slabs at a cutoff of 570 eV with the Γ point. rev-vdW-DF2, RPBE-D3, HSE06-D3 and ωB97M-V are self-consistent single points on those structures, at 510 eV (570 for ωB97M-V). D3 is the dftd3 library's, with zero damping for RPBE and Becke–Johnson damping for HSE06. The free adsorbate is in a box, at Γ. The DFT code's cutoffs are the middle of a smooth edge, and its single points have its search for lower electronic states. The slab's runs have no spin, and that with the adsorbate was tested for a magnetic state.", "slab": "The slab was cut from a glass that the learned potential PET-MAD-S 1.6 quenched from the melt, and that r²SCAN+rVV10 relaxed to zero stress. Its lower part is held, and the cut bonds there are capped with H or OH. That potential chose which silanols to condense, and annealed the top, and r²SCAN+rVV10 then chose among several forms. Its cell has 60 O, 29 Si and 12 H, and one adsorbate on one side, which is 0.69 per nm².", "search": "The learned potential PET-MAD with D3 and another learned potential proposed poses from 208 starts and 48 further moves. DFT took a few steps in 10 trials, and went on to relax 4. The search was for the whole molecule, and didn't look for its reactions, whose products may lie much lower. Starts were put in contact, so a barrier may lie between the gas and a structure here.", "known_errors": "Against 14 measured energies of small molecules on hydroxylated silica, r²SCAN+rVV10 failed our check. It missed them by 0.51 eV on average (95% of their mean), mostly binding too strongly, and changes between like cases by 0.30 eV (326%). The other methods' errors in the energies were 83% in rev-vdW-DF2, 78% in RPBE-D3, 101% in HSE06-D3 and 93% in ωB97M-V. All but one of those cases set a powder against the best site of a small patch of glass, which has deep hollows and strained Si. They leave out additions across a Si–O bond, by a rule made after the first results. On quartz, the one crystal, r²SCAN+rVV10's error was 5%. None of those adsorbates had F. In 76 adsorptions of molecules on silicon and, less often, its oxide and nitride, mostly weak ones, the mean differences from our values corrected to CCSD(T) were 8% (0.05 eV) for r²SCAN+rVV10, 10% for rev-vdW-DF2, 12% for ωB97M-V, 15% for RPBE-D3 and 17% for HSE06-D3. In 70 random cases, two searches that were at least as thorough as this one differed by over 0.05 eV in five (by up to 1.2 eV, or about 50%), and in a sixth only one of them found a minimum with the molecule whole. So a lower structure is missed in a few per cent or more. In 25 cases, 1.3 to 2 times the area moved the energy by 0.02 eV on average (1%), and 0.19 at most. In 27 cases on nine crystalline faces, a slab half as thick again moved it by 0.01 eV on average (1%) and 0.08 at most, but on rutile TiO₂(110) the thickness moved it by up to 0.3 eV (12%). ", "notes": ["This is one patch of 1.5 nm² of one glass, whose sites differ from each other and from other patches'. It has strained small rings, and hollows about 5 Å deep.", "The energies here count from a higher, metastable form."], "adsorption_energy_eV": {"r²SCAN+rVV10": -0.73, "rev-vdW-DF2": -0.69, "RPBE-D3": -0.6, "HSE06-D3": -0.68, "ωB97M-V": -0.65}, "agreement": "The 5 functionals agree on the sign. They span 0.13 eV, or 18% of r²SCAN+rVV10's value.", "log10_of_the_desorption_rate_per_s": {"about": "Only an estimate, which takes the binding energy for the barrier. Its prefactor of 1e15 per second is assumed, and could be off by two or three powers of ten. Each 0.1 eV of error in the energy is about another, and r²SCAN+rVV10 mostly binds too strongly, so the true rate is probably higher, and may lie outside the range. A reaction may come first.", "150 °C": {"r²SCAN+rVV10": 6, "range_over_the_functionals": [6, 8]}, "300 °C": {"r²SCAN+rVV10": 9, "range_over_the_functionals": [9, 10]}}, "in_r²SCAN+rVV10": {"geometry": {"about": "A bond here is a distance within 0.4 Å of the sum of two covalent radii, or 0.3 Å with H.", "binding": "No atom of it is within bonding distance of the surface. It donates 1 hydrogen bond and accepts 1 hydrogen bond.", "hydrogen_bonds_ang": [{"adsorbate F–H···O": 1.59}, {"surface O–H···F": 1.7}], "height_of_its_lowest_F_over_the_outermost_O_ang": -0.59, "its_most_changed_bonds_free_and_adsorbed_ang": {"F–H": [[0.921, 0.958]]}, "largest_move_in_the_slab_but_for_H_ang": {"O": 0.07}, "shortest_distance_to_its_periodic_images_ang": 11.24}, "parts_of_the_energy_eV": {"straining_the_slab": 0.07, "straining_the_adsorbate": 0.04, "joining_the_two_in_those_shapes": -0.84}, "rVV10's_term_within_the_whole_eV": -0.07, "bader_charges_e": {"net_on_the_adsorbate's_atoms": -0.03, "at_its_closest_bonds_before_and_after": {"adsorbate H": [0.72, 0.74], "surface O (which had bonds to 1 H and 1 Si)": [-1.44, -1.43], "surface H (which had bonds to 1 O)": [0.62, 0.67], "adsorbate F": [-0.72, -0.77]}}, "dipole_of_the_free_adsorbate_debye": 1.79, "shift_of_the_vacuum_level_on_adsorption_eV": 0.1, "vibrations": {"about": "Harmonic and unscaled. The slab is fixed. Modes against the surface are rough, and those under 100 cm⁻¹ aren't listed.", "free_per_cm": [4092], "adsorbed_per_cm": [3288, 870, 821, 229, 149], "change_of_zero_point_energy_on_adsorption_eV": 0.08}, "other_relaxed_structures": [{"binding": "No atom of it is within bonding distance of the surface. It donates 1 hydrogen bond.", "energy_from_the_same_zero_eV": -0.54}], "structure": {"about": "In Å, from the slab's nearest atom, with z along the outward normal.", "cell_ang": [[12.048, 0.0, 0.0], [-0.184, 12.041, 0.0], [0.0, 0.0, 28.0]], "adsorbate": ["F 1.36 2.15 -0.10", "H 0.87 1.33 -0.03"], "nearest_atoms_of_the_slab": ["O 0.00 0.00 0.00", "H 0.44 3.57 0.07", "H -0.08 -0.51 0.81", "O -0.19 4.32 0.13", "O -0.58 0.84 -2.31", "Si -1.00 -0.30 -1.27", "O 2.46 3.59 -3.07", "O -2.53 -0.06 -0.87", "Si -0.10 5.60 -0.86", "H -2.00 3.96 0.21", "O 2.70 0.92 -3.48", "O 0.43 5.14 -2.35"]}}, "orbital_levels_from_the_vacuum_eV": {"about": "A thin slab's edges differ from a thick crystal's, and may be those of either face. An empty level within 1.2 eV of the vacuum is left out.", "r²SCAN+rVV10": {"clean_slab_over_the_whole_zone": {"highest_filled": -8.15, "lowest_empty": -1.94}, "free_adsorbate": {"highest_filled": -10.07}, "with_the_adsorbate_on_the_mesh": {"highest_filled": -8.26, "lowest_empty": -2.01, "shares_of_those_on_the_adsorbate": [0.0, 0.02]}}, "HSE06": {"clean_slab_over_the_whole_zone": {"highest_filled": -9.09, "lowest_empty": -1.75}, "free_adsorbate": {"highest_filled": -11.42}, "with_the_adsorbate_on_the_mesh": {"highest_filled": -9.21, "lowest_empty": -1.82, "shares_of_those_on_the_adsorbate": [0.0, 0.02]}}}, "runs_below": "They are those on the slab with its adsorbate, and any that ran out of memory. The references' had like inputs, and are left out with their warnings. The first steps were stopped after six on purpose, which the DFT code can call a failure.", "run_times": ["relaxations with a learned potential, and not DFT, 2 runs (103 atoms): 4 to 23 s each on one shared H100.", "anneals by molecular dynamics, and relaxations with a learned potential, and not DFT (103 atoms): 18 s on one shared H100.", "search for poses with the learned potential PET-MAD-S 1.6.0 and D3 (103 atoms): 1,045 s on 16 vCPUs (AMD EPYC).", "r²SCAN+rVV10 first steps from several poses in the DFT code, 3 runs (103 atoms): 86 to 183 s each on 8 vCPUs (AMD EPYC).", "r²SCAN+rVV10 relaxation, 4 runs (103 atoms): 32 to 84 s each on 8 vCPUs (AMD EPYC).", "r²SCAN+rVV10 forces at displaced structures, for vibrations, in the DFT code (103 atoms): 296 s on 8 vCPUs (AMD EPYC).", "r²SCAN+rVV10 single point, 3 runs (103 atoms): 65 to 100 s each on 8 vCPUs (AMD EPYC).", "rev-vdW-DF2 and RPBE single points (103 atoms): 37 s on 8 vCPUs (AMD EPYC).", "HSE06 single point (103 atoms): 18 s on one H200.", "ωB97M-V single point (103 atoms): 23 s on one H200."]}